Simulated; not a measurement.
{"formula": "Mg4Mn5Te3O18", "space_group": "C2/c", "property": "orbital make-up of the electronic states", "method": {"name": "r²SCAN+U (U = 1.7 eV on Mn), with Löwdin's projections of the states", "program": "our DFT code", "known_error": "In our tests on eleven compounds of Cr to Ni, VASP's U, which acts on other orbitals than our DFT code's, gave the d states 1 to 9 points more of the valence edge, in one made the lowest empty state another band's, and moved the d states' centre up by up to 0.4 eV and the anion's p down by up to 0.6 in the five where those were compared, while another choice of orbitals often changes a share by 10 to 60% of itself."}, "notes": ["Our DFT code projects the states on free atoms' orbitals, made orthogonal by Löwdin's method, and our own script averages over energy, so counts and shares are approximate.", "A shell's centre is the mean energy of the middle 80% of its filled states, over all its element's atoms, and its marks are the means around their 10% and 90% points. Its count includes its share of the bonds, so a formally empty shell has one too.", "What a shell has below the lowest energy that is counted, as in the 2s bands of N, O and F, is left out, so its count can be short.", "Energies are from the valence-band top, and states are counted down to −12 eV, or −17 for Te 5s. A shell may have gaps between its marks, so its centre is a mean and needn't be a level. Weight in a distant band can pull a mark far out, and the centre too.", "The U lowers the filled states of the shell that it acts on and raises the empty ones, so these figures depend on its size.", "The shares of the highest filled and the lowest empty state are means over any states that are degenerate with them. Those within 0.3 eV can differ, since a flatter band nearby can outweigh that state.", "These states are calculated without spin–orbit coupling, which would split Te 5p.", "The remaining notes are on the crystal's structure and ground state.", "In our tests on oxides of divalent Mn or Ni, the gap in r²SCAN with a U was mostly too narrow, by up to 1.8 eV.", "r²SCAN+U can choose the wrong magnetic order, or give one to a crystal that really has none."], "caution": "Some of these results are doubtful; see the notes after them.", "values": {"filled_shells": {"Mn 3d": {"electrons_per_atom": 5.2, "centre_eV": -2.46, "lower_mark_eV": -4.8, "upper_mark_eV": -0.6}, "Te 5s": {"electrons_per_atom": 0.7, "centre_eV": -10.69, "lower_mark_eV": -10.9, "upper_mark_eV": -9.6}, "Te 5p": {"electrons_per_atom": 1.2, "centre_eV": -6.79, "lower_mark_eV": -7.2, "upper_mark_eV": -4.9}, "O 2p": {"electrons_per_atom": 5.2, "centre_eV": -3.85, "lower_mark_eV": -6.8, "upper_mark_eV": -1.7}}, "shares_within_0.3_eV_of_the_valence_band_top_percent": {"Mn 3d": 52, "O 2p": 43, "Te 5p": 1, "the rest": 5}, "shares_within_0.3_eV_of_the_conduction_band_bottom_percent": {"O 2p": 22, "Te 5s": 19, "Mn 3d": 2, "the rest": 57}, "shares_of_the_highest_filled_state_percent": {"Mn 3d": 53, "O 2p": 42, "Te 5p": 1, "the rest": 5}, "shares_of_the_lowest_empty_state_percent": {"O 2p": 18, "Te 5s": 18, "Mn 3d": 2, "the rest": 62}}, "structure": {"cell": {"a": 15.186, "b": 8.923, "c": 10.546, "beta": 92.18}, "sites": [["Mg", "8f", 0.0262, 0.3496, 0.0526], ["Mg", "8f", 0.2038, 0.143, 0.9269], ["Mn", "4e", 0, 0.801, 0.25], ["Mn", "8f", 0.1409, 0.14, 0.2533], ["Mn", "8f", 0.1605, 0.2656, 0.5581], ["Te", "4a", 0, 0, 0], ["Te", "8f", 0.1631, 0.4994, 0.8063], ["O", "8f", 0.0651, 0.1619, 0.4244], ["O", "8f", 0.0723, 0.0281, 0.6509], ["O", "8f", 0.0754, 0.1602, 0.9435], ["O", "8f", 0.0758, 0.4945, 0.4344], ["O", "8f", 0.1033, 0.3418, 0.7162], ["O", "8f", 0.1043, 0.3515, 0.2022], ["O", "8f", 0.2223, 0.3383, 0.3934], ["O", "8f", 0.2366, 0.3547, 0.9016], ["O", "8f", 0.2537, 0.4877, 0.6806]], "relaxed_in": "r²SCAN+U (U = 1.7 eV on Mn)", "starting_structure": "a calculated one from the Materials Project"}, "ground_state": {"method": "r²SCAN+U", "program": "our DFT code", "energy_above_hull_meV_per_atom": 44, "magnetic_order": "antiferromagnetic"}, "notes_on_the_results": {"notes": ["The rest of the states lies in shells that aren't named, such as most elements' outer s, or in no orbital, as between the atoms. At the conduction-band bottom it is so large that the named shells are a poor description. Most metals' empty p shells aren't projected on, so their neighbours' counts and shares take in part of that weight."]}, "run_times": {"this_property": ["Our DFT code, r²SCAN+U single point with density of states (60 atoms, 48 k-points, 384-point k-mesh for the density of states, spin-polarised): 46 min on 16 vCPUs (Intel Xeon)."]}}